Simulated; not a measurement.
{"formula": "TiTa3Mo2", "space_group": "P4/mmm", "property": "plasma frequency and Fermi velocity", "method": {"name": "r²SCAN", "program": "The DFT code and BoltzTraP2 26.3.1", "known_error": "In our tests on 28 metals, its plasma frequencies missed the measured ones by 13% in the median and were mostly too high, most of all in the magnets Fe and FeSn, at 1.7 and 2.6 times the measured."}, "notes": ["BoltzTraP2 interpolated the bands from 480 irreducible k-points. The sums over the Fermi surface are at 300 K, without spin–orbit coupling. The plasma frequency is Drude's, unscreened. All electrons are taken to have one mean free path λ, which isn't calculated. Correlations that make electrons heavier are left out."], "values": {"plasma_frequency_eV": 5.67, "rms_fermi_velocity_1e5_m_per_s": 4.48, "resistivity_times_mean_free_path_1e-16_ohm_m2": 7.32, "lowest_plasma_frequency_eV": 3.85, "highest_plasma_frequency_eV": 6.39, "resistivity_times_mean_free_path_along_best_axis_1e-16_ohm_m2": 5.72, "resistivity_times_mean_free_path_along_worst_axis_1e-16_ohm_m2": 16.7}, "structure": {"cell": {"a": 3.228, "c": 9.766}, "sites": [["Ti", "1a", 0, 0, 0], ["Ta", "1d", 0.5, 0.5, 0.5], ["Ta", "2h", 0.5, 0.5, 0.1781], ["Mo", "2g", 0, 0, 0.3329]], "relaxed_in": "r²SCAN", "starting_structure": "a calculated one from the Alexandria database"}, "ground_state": {"method": "r²SCAN", "program": "dft", "energy_above_hull_meV_per_atom": 42, "magnetic_order": "none"}, "notes_on_the_results": {"notes": ["The plasma frequency is 6.39 eV in the ab plane and 3.85 along c, with a root mean square of 5.67. On their own k-mesh, these sums have 1.04 states per eV and atom at the Fermi level.", "The resistivity times λ is 5.72 × 10⁻¹⁶ Ω m² in the ab plane and 16.7 along c, with a harmonic mean of 7.32."]}, "run_times": {"this_property": ["r²SCAN single point with band energies, 4 runs (6 atoms, 432 k-points): from 11 s (bands at 84 k-points) to 24 s (bands at 320 k-points) on 4 vCPUs (AMD EPYC), summing to 70 s.", "r²SCAN single point with band energies (6 atoms, 432 k-points, bands at 480 k-points): 9 s on 16 vCPUs (AMD EPYC).", "BoltzTraP2, band interpolation and Boltzmann transport, 3 runs (6 atoms, 9 bands): from 9 s (84 irreducible k-points) to 10 s (480 irreducible k-points) on 4 vCPUs (AMD EPYC), summing to 28 s.", "Together these used 8.9 vCPU-minutes."]}}